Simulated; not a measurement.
{"fragment": "Hf(HCl)Cp(NH)Cl", "formula": "HfC5H7NCl2", "abbreviations": {"Cp": "cyclopentadienyl, C5H5"}, "face": "HfN(100)", "about": "Part of a network of reactions for the thermal atomic layer deposition of HfN on itself. The slab was cut from the crystal at rev-vdW-DF2's lattice (a = 4.529 Å), and is 6.9 Å thick, with its lowest 50% of atoms held and Hf and N outermost. In rev-vdW-DF2 it had the lowest surface energy of 6 endings with the film's own formula, of 6 low-index faces that aren't polar, each in its smallest cell. In rev-vdW-DF2's tests of this slab with Cl, CO and an adatom, a finer k-mesh than the energies' moved an energy of adsorption by up to 0.02 eV (1.1%), a wider cell (where the site was the same) by 0.01 eV (0.6%), and more held layers by 0.07 eV (3.0%), where the percentages are of those energies' mean size. Its low work function can bring the program's warning of density in the vacuum, but 7.5 Å more vacuum moved the energies of NH₃, NH₂ and Br by at most 0.001 eV (0.1% of their binding). Vibrations are taken on a rigid slab, so by the reduced mass the stretch of a bond to one of its N, other than H's, can be a quarter or more too low.", "method": "Plane-wave PAW DFT. rev-vdW-DF2 made the structures and vibrations, from starts that learned potentials proposed, and r²SCAN+rVV10, optB88-vdW and RPBE are single points on those structures. optB88-vdW is close kin to rev-vdW-DF2, so their agreement shows little, and RPBE has no dispersion, so it binds large fragments too weakly. A star marks what is adsorbed. Each fragment is alone in its cell on a clean face, where a film that grows is crowded and rough. Energies are electronic, with no zero-point energy unless they say so. The slab is Hf40N40, with its lowest 40 atoms held, in a cell of 1.03 nm² by 27.5 Å, with a dipole correction. Its k-mesh is 2×2 shifted for structures and 3×3 for energies, which are extrapolated from a Gaussian smearing of 0.2 eV. Each energy had a search for lower electronic states. rev-vdW-DF2's also tested for a magnet, and the other methods have spin only where it found one. Free molecules and solids were relaxed in rev-vdW-DF2 too, in cells and meshes of their own, and each method has one cutoff for them and the slab. Atoms count as bonded within 1.22 times the sum of their covalent radii plus 0.1 Å, and hollows of different stacking aren't told apart. Wavenumbers are with the slab held still, so by the reduced mass the stretch of a bond to one of its atoms is too low, by up to about half where that atom is much the lighter.", "search": "The learned potential PET-MAD relaxed 112 starts, which were made by docking it at random sites. It then tried 96 changes to the lowest. Another learned potential relaxed 144 more starts. DFT relaxed 6 of the proposed structures. Its state came from none of those searches' starts, but from a second search or a saddle's descent.", "known_errors": ["Against 9 binding energies of H, O and small molecules on Ru, Rh and Ir, derived from measurements, the mean absolute error was 0.33 eV (29% of the mean size) in rev-vdW-DF2, 0.49 (43%) in r²SCAN+rVV10, 0.33 (29%) in optB88-vdW and 0.29 (25%) in RPBE. In rev-vdW-DF2, all of them were too strong. RPBE's error is mostly that of NH₃ and two alkanes, which it binds too weakly or not at all. In rev-vdW-DF2, 7 differences between them of over 0.2 eV (0.61 on average) were 25% off, and 100% had the right sign. So rev-vdW-DF2 missed our pass mark (0.2 eV and 25%, with differences under 50% off and 85% right in sign). Trends between faces are barely tested. No measured case had a halogen, a precursor or a large ligand, or was on Mo or a compound.", "In all 26 whole reactions that were checked against tabulated enthalpies (of metal halides, carbonyls and RuO₄), all four methods put the way from the gaseous precursor to the film too far uphill, by a mean 1.6 to 1.9 eV a molecule (47% to 57% of the mean size). Their spread doesn't show this error, and how it's shared among the steps is unknown.", "A random 75 early fragments were searched again, about three times as hard and from another seed. In rev-vdW-DF2 that found a state over 0.1 eV lower (3% of a mean formation energy) in 6 of them, by at most 0.8 eV. The larger ones among them had had about 50 to 65 starts on PET-MAD, where later ones have 112."], "first_starts_that_became_something_else_on_PET-MAD": {"HfCp(NH)Cl2* + H*": 35, "Hf(NH2)CpCl2*": 20, "HfCp(NH)Cl* + HCl*": 18, "Hf(NH2)CpCl* + Cl*": 15, "others": 16}, "formation_energy_eV": {"reaction": "Hf(solid) + 5 CH4(g) + 2 HCl(g) + NH3(g) → Hf(HCl)Cp(NH)Cl* + 9 H2(g)", "rev-vdW-DF2": 0.4, "r²SCAN+rVV10": 0.05, "optB88-vdW": -0.05, "RPBE": 3.45, "range": "3.50 eV, 354% of their mean size (0.45 eV without RPBE)", "signs": "differ"}, "in_rev-vdW-DF2": {"bonded": "Hf to 4 Hf and 1 N; C to 1 Hf (×2); C to 2 Hf (×3); Cl to 1 Hf; N to 1 Hf", "bonds_to_the_slab_Å": {"Hf1–N(s)": [2.1], "Hf1–Hf(s)": [3.06, 3.14, 3.17, 3.18], "C2–Hf(s)": [2.43], "C4–Hf(s)": [2.49], "C6–Hf(s)": [2.39, 2.6], "C8–Hf(s)": [2.48, 2.51], "C10–Hf(s)": [2.38, 2.68], "Cl14–Hf(s)": [2.7], "N15–Hf(s)": [2.12]}, "own_bonds_Å": {"Hf1–C2": 2.35, "Hf1–C4": 2.28, "C2–C4": 1.57, "C4–C6": 1.53, "C6–C8": 1.5, "C2–C10": 1.51, "C8–C10": 1.49, "Hf1–Cl12": 3.01, "Cl12–H13": 1.31, "Hf1–Cl14": 2.56, "Hf1–N15": 1.99}, "bader_charge_e": -1.97, "bader_charges_e": {"Hf1": 1.99, "C2": -0.52, "C4": -0.52, "C6": -0.35, "C8": -0.35, "C10": -0.32, "Cl12": -0.33, "Cl14": -0.74, "N15": -1.46}, "work_function_eV": {"clean": 2.87, "with_it": 2.95}, "d_band_centre_of_the_bonded_atoms_when_clean_eV": 1.44, "largest_move_of_a_slab_atom_Å": 0.3, "wavenumbers_cm-1": "46 59 76 83 95 105 155 174 174 185 230 250 264 276 297 334 344 372 388 407 442 521 537 629 677 706 721 752 764 818 872 892 906 935 1014 1025 1129 1179 1204 1235 1252 2602 2821 2848 2927 2936 2959 3428", "structure_Å": "Hf1 0.00 0.00 2.11; C2 -0.11 -2.33 2.37; H3 -0.69 -2.16 3.30; C4 1.37 -1.79 2.42; H5 1.69 -1.40 3.41; C6 2.26 -2.98 2.04; H7 3.19 -3.02 2.63; C8 1.42 -4.22 2.01; H9 1.73 -5.07 2.64; C10 -0.01 -3.81 2.06; H11 -0.71 -4.45 2.62; Cl12 -0.15 0.20 5.11; H13 -1.25 0.77 4.67; Cl14 -2.38 0.81 2.62; N15 1.07 1.67 2.16; H16 1.74 2.13 2.79; Hf(s) 1.09 2.00 0.07; Hf(s) 2.13 -1.23 0.11; Hf(s) -2.07 0.93 -0.06; Hf(s) -0.97 -2.26 0.10; N(s) 0.05 -0.09 0.01; Hf(s) 2.97 -4.12 0.06; Hf(s) 0.10 -5.08 0.06"}, "doubts": ["Some of these results are doubtful; see the notes after them."], "notes_on_the_results": {"doubts": ["In DFT 5 of its 6 starts didn't stay whole, and the lowest of those became HfHCp(NH)Cl2*, so this minimum may be a high and short-lived one, whose energy is no guide to how strongly the face binds it."]}, "run_times": ["a search for a fragment's poses with the learned potential PET-MAD (96 atoms): 999 s on 16 vCPUs (AMD EPYC).", "relaxations with a learned potential, and not DFT (96 atoms): 32 s on one shared H100.", "rev-vdW-DF2 relaxation of a slab, 7 runs (80 to 96 atoms): 41 to 2,619 s each on 16 vCPUs (AMD EPYC, Intel Xeon).", "rev-vdW-DF2 single point on a slab, with a search for lower electronic states, 3 runs (80 to 96 atoms): 36 to 923 s each on 16 vCPUs (AMD EPYC, Intel Xeon).", "r²SCAN+rVV10 single point on a slab, with a search for lower electronic states, 2 runs (80 to 96 atoms): 328 to 344 s each on 16 vCPUs (Intel Xeon).", "optB88-vdW single point on a slab, with a search for lower electronic states, 2 runs (80 to 96 atoms): 99 to 151 s each on 16 vCPUs (Intel Xeon).", "RPBE single point on a slab, with a search for lower electronic states, 2 runs (80 to 96 atoms): 116 to 168 s each on 16 vCPUs (Intel Xeon).", "rev-vdW-DF2 force constants of an adsorbate by finite differences in the DFT code, 3 runs (96 atoms): 943 to 1,303 s each on 16 vCPUs (AMD EPYC, Intel Xeon)."]}